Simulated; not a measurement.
{"formula": "CrCl2", "space_group": "Pnnm", "property": "relaxed structure and ground state", "method": {"name": "HSEsol", "program": "dft", "in_general": "The crystal is relaxed with density functional theory in a plane-wave PAW code, using HSEsol, a hybrid of PBEsol with a quarter of exact exchange at short range, with spin. DFT starts from a learned potential's guess (PET-MAD or PET-OMat) where that lies near the starting structure, and from the starting structure too where the guess goes far. A few collinear magnetic orders are tried wherever a moment survives, and the relaxation keeps the starting symmetry unless such an order lowers it. All this is at 0 K, for perfectly ordered crystals, without zero-point energy, spin–orbit coupling, a Hubbard U or long-range dispersion forces. Here r²SCAN relaxes each crystal first and searches its magnetic orders. HSEsol then relaxes it again on a coarser k-mesh, and its energy is corrected to the usual mesh by the change that r²SCAN shows between the two. In HSE06, where we tested it, that leaves an error of about 2 meV per atom in an insulator, and up to 20 in a metal. Where both functionals give a crystal no moments and a gap of over 0.15 eV, and r²SCAN shows that the coarser mesh displaces its structure, that is corrected in the same way.", "caveats": ["HSEsol keeps HSE06's screening length, which HSE06's authors chose partly by its agreement with 13 solids' measured band gaps, and this crystal may have been among them."]}, "values": {"volume_Å3_per_atom": 22.8, "density_g_per_cm3": 2.98, "formation_energy_eV_per_atom": -1.471, "band_gap_eV": 3.57, "least_direct_gap_eV": 3.58, "magnetic_order": "antiferromagnetic", "net_spin_moment_μB_per_formula_unit": 0.0, "largest_atomic_spin_moment_μB": 3.4}, "structure": {"cell": {"a": 6.009, "b": 6.642, "c": 3.428}, "sites": [["Cr", "2a", 0, 0, 0], ["Cl", "4g", 0.2787, 0.3599, 0]], "relaxed_in": "HSEsol", "starting_structure": "a measured one from the Crystallography Open Database", "before_relaxation": {"space_group": "Pnnm", "cell": {"a": 5.957, "b": 6.621, "c": 3.48}, "sites": [["Cr", "2a", 0, 0, 0], ["Cl", "4g", 0.27, 0.359, 0]]}}, "measured": ["Measured at an unlisted temperature: a = 5.957 Å, b = 6.621 Å and c = 3.480 Å (Tracy et al., Acta Crystallographica 14, 927, 1961; COD 2310476). The relaxed volume is 0.3% smaller. In the measured cell, the relaxed fractional coordinates put every atom within 0.06 Å of its measured place."], "notes_on_the_results": {"notes": ["Relaxed CrCl₂: space group Pnnm, 6 atoms in the primitive cell, 22.80 Å³ per atom, 2.98 g/cm³", "Neighbours: Cr has 6 Cl (4 at 2.36 and 2 at 2.92 Å) [CrCl₆ octahedron, uneven bonds, angles 87 to 93°]. Cl has 3 Cr (2 at 2.36 and 1 at 2.92 Å, the nearest two 93° apart). The shortest Cr–Cr distance is 3.43 Å.", "Formation energy: −1.471 eV per atom, from antiferromagnetic bcc Cr (space group Im-3m) and Cl₂ molecules.", "Magnetism: antiferromagnetic, with no net moment. Spins are opposed in all of the Cr–Cr pairs at 3.43 Å and in half at 4.80 Å. The spins form (111) layers 1.4 Å apart, two up and two down. The moments within atomic spheres, whose radii are about 0.4 of each atom's shortest bond and so grow with it, are Cr ±3.40 μB. r²SCAN searched the magnetic orders from 13 collinear starts, and its best with opposed spins was then relaxed in HSEsol, as were parallel spins. In HSEsol it lies 14.3 meV per Cr below them. In r²SCAN itself, the best order with opposed spins lies 8.9 meV per Cr below parallel spins.", "r²SCAN had relaxed the crystal to 23.19 Å³ per atom.", "Band gap (HSEsol): 3.57 eV, indirect. The least direct gap is 3.58 eV. That is in the zone of the magnetic cell, which is twice as large as the crystal's primitive cell and folds its bands. On this structure r²SCAN's gap is 1.55 eV, and its least direct gap is 1.58 eV."]}, "run_times": {"this_calculation": ["r²SCAN single point, 21 runs (spin-polarised): from 4 s (6 atoms, 60 k-points) to 13 s (24 atoms, 15 k-points, light settings) on 4 vCPUs (AMD EPYC), summing to 2.0 min.", "r²SCAN single point, 3 runs (spin-polarised): from 6 s (24 atoms, 20 k-points, light settings) to 11 s (24 atoms, 18 k-points, light settings) on 16 vCPUs (Intel Xeon), summing to 26 s.", "r²SCAN relaxation (6 atoms, 60 k-points, spin-polarised, 8 steps): 9 s on 4 vCPUs (AMD EPYC).", "r²SCAN relaxation, 6 runs (spin-polarised): from 6 s (6 atoms, 324 k-points, 2 steps) to 24 s (12 atoms, 162 k-points, 2 steps) on 16 vCPUs, summing to 83 s.", "HSEsol single point, 4 runs (spin-polarised): from 24 s (6 atoms, 54 k-points) to 99 s (12 atoms, 3×3×3 k-mesh) on 16 vCPUs, summing to 4.4 min.", "PBEsol+U single point, 4 runs (spin-polarised): from 3 s (6 atoms, 45 k-points) to 7 s (12 atoms, 3×3×3 k-mesh) on 4 vCPUs (AMD EPYC), summing to 19 s.", "PBEsol+U search for the lowest filling of the orbitals, 2 runs (spin-polarised, light settings): 2 s (6 atoms, 45 k-points) and 4 s (12 atoms, 3×3×3 k-mesh) on 4 vCPUs (AMD EPYC).", "HSEsol relaxation, 2 runs (spin-polarised): 2.7 min (6 atoms, 54 k-points, 6 steps) and 4.7 min (12 atoms, 3×3×3 k-mesh, 5 steps) on 16 vCPUs.", "r²SCAN single point with band energies, 2 runs (12 atoms, 162 k-points, spin-polarised): 15 s (bands at 45 k-points) and 16 s (bands at 54 k-points) on 16 vCPUs (Intel Xeon).", "HSEsol single point with band energies (12 atoms, 3×3×3 k-mesh, bands at 3 k-points, spin-polarised): 3.0 min on 16 vCPUs (Intel Xeon).", "Together these used 4.7 vCPU-hours."]}}